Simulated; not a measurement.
{"formula": "Nb2RhSi2", "space_group": "P4/mbm", "property": "electric field gradients and quadrupole couplings", "method": {"name": "r²SCAN", "program": "dft", "known_error": "In our tests on 74 crystals, 83 quadrupole couplings of various elements lay typically 10% from the measured ones, and within 25% four times in five, though small ones can be far off."}, "notes": ["The gradients are for atoms at rest. Vzz is the tensor's principal value of largest size. A coupling is the size of eQVzz/h, for the isotope's tabulated quadrupole moment Q (Stone, IAEA, INDC(NDS)-0833, 2021)."], "caution": "Some of these results are doubtful; see the notes after them.", "structure": {"cell": {"a": 6.279, "c": 3.782}, "sites": [["Nb", "4g", 0.1703, 0.6703, 0], ["Rh", "2b", 0, 0, 0.5], ["Si", "4h", 0.3671, 0.8671, 0.5]], "relaxed_in": "r²SCAN", "starting_structure": "a calculated one from the Alexandria database"}, "values": {"sites": {"Nb": {"Vzz_1e21_V_per_m2": -4.17, "asymmetry": 0.25, "Vzz_axis": "at right angles to c", "isotope": "93Nb", "quadrupole_coupling_size_MHz": 32.3, "highest_NQR_line_MHz": 5.35}, "Rh": {"Vzz_1e21_V_per_m2": -5.93, "asymmetry": 0.0}, "Si": {"Vzz_1e21_V_per_m2": 1.85, "asymmetry": 0.63}}}, "ground_state": {"method": "r²SCAN", "program": "dft", "energy_above_hull_meV_per_atom": 94, "magnetic_order": "none"}, "notes_on_the_results": {"notes": ["By Löwdin's projections, Nb's d orbitals hold 4.44 electrons, and dxy + dx²−y² − (dxz + dyz)/2 − dz² is −0.11, with z along the axis of Vzz. These counts move charge from anions to cations, so they compare only between sites with like neighbours, and to about 0.03 electron. A positive imbalance makes Vzz more positive, but uneven p orbitals, which aren't counted, often outweigh it.", "At Rh and Si, a coarser mesh of k-points may change the gradient by up to a quarter, or by 0.04 × 10²¹ V/m² where it is small."]}, "run_times": {"this_property": ["r²SCAN single point with electric field gradients (10 atoms, 2,662 k-points): 16 s on 16 vCPUs (Intel Xeon).", "r²SCAN single point with electric field gradients (10 atoms, 1,176 k-points): 34 s on 4 vCPUs (Intel Xeon).", "r²SCAN single point (10 atoms, 576 k-points): 28 s on 4 vCPUs (Intel Xeon).", "Together these used 8.4 vCPU-minutes."]}}